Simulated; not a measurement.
{"formula": "Mg4Ag5", "space_group": "Immm", "property": "optical response and colour of a metal", "method": {"name": "r²SCAN", "program": "dft", "known_error": "In our tests on 21 metals, its reflectance near 633 nm missed the measured one by 4 percentage points in the median, but by 19 to 28 in copper, TiN and AuAl₂, and in an earlier test by 38 in VN."}, "notes": ["The spectrum is that of independent particles, without local fields or spin–orbit coupling. The free electrons' damping isn't calculated, but taken as 0.1 eV. The transitions between bands are smeared by 0.1 eV, and their lifetimes, which would smooth peaks and dips, are left out.", "A reflectance is a flat surface's at normal incidence, and the colour is that of its mirror reflection in daylight. They and ε are means over polarisations. The film is free-standing and has that mean ε, and the sunlight is AM1.5G. The sphere is far smaller than the wavelength, and a value for a range is a mean over photon energy. The dip is the lowest clear local minimum from 390 to 750 nm, and its place is only rough.", "r²SCAN puts the filled d bands of Ag too high, so any transitions from them begin too low, in a true metal by some tenths of an eV.", "The lowest plasmon is taken as the first energy at which ε₁ rises through zero with an ε₂ under 2, or under 5 if that zero is sharp. The strongest peak of energy loss can lie far higher."], "structure": {"cell": {"a": 3.401, "b": 9.604, "c": 9.991}, "sites": [["Mg", "8l", 0, 0.3351, 0.3418], ["Ag", "2a", 0, 0, 0], ["Ag", "4g", 0, 0.3392, 0], ["Ag", "4i", 0, 0, 0.3258]], "relaxed_in": "r²SCAN", "starting_structure": "a calculated one from the Alexandria database"}, "values": {"unscreened_plasma_energy_of_free_electrons_eV": 7.35, "least_unscreened_plasma_energy_over_polarisations_eV": 7.24, "polarisation_of_plasmon_and_onset": "none, as they are those of the mean ε", "lowest_plasmon_eV": 7.86, "interband_onset_eV": null, "reflectance_percent": {"450 nm": 72, "550 nm": 65, "633 nm": 73, "650 nm": 75}, "permittivity_at_633_nm": {"ε1": -13, "ε2": 9.9}, "dip_in_reflectance": {"wavelength_nm": 540, "reflectance_percent": 64}, "interband_ε2": {"0.5 eV": 108, "0.75 eV": 36, "1 eV": 14, "1.25 eV": 7.5, "1.5 eV": 5.6, "2 eV": 9.4, "3 eV": 6.2, "5 eV": 2.5}, "plasmonic_quality_−ε1/ε2_at_633_nm": 1.3, "colour_CIELAB": {"L*": 86, "a*": 5, "b*": -3, "C*": 6}, "sunlight_absorbed_by_an_opaque_piece_percent": 19, "daylight_through_a_10_nm_film_percent": 31, "width_of_hyperbolic_range_eV": 0.0, "absorption_of_a_small_sphere_in_water_um2_per_um3": {"400 to 700 nm": 17, "700 to 1350 nm": 2.0}, "mean_interband_ε2_from_800_to_2500_nm": 26}, "ground_state": {"method": "r²SCAN", "program": "dft", "energy_above_hull_meV_per_atom": 56, "magnetic_order": "none"}, "notes_on_the_results": {"notes": ["The free electrons' plasma energy is 7.35 eV (7.2 along a, 7.6 along b and 7.2 along c). With the transitions between bands, the lowest plasmon lies at 7.86 eV, where the mean ε₁ rises through zero and ε₂, with the free electrons' part, is 1.4. By axis, the lowest plasmons are: 7.62 eV along a, 7.88 eV along b and 7.90 eV along c.", "Up to 8 eV, the mean ε₂ of the transitions between bands has a local peak of 12 at 2.4 eV. It is already over 1 at 0.3 eV, the lowest energy that is looked at, so no onset is given. A clear window, in which it stays under 1 just above the plasmon, is looked for only where the plasmon lies under 5 eV.", "The absorption of a small sphere of it in water has no strong, clear peak between 0.5 and 5 eV, but rises to 169 μm² per μm³ by 5 eV. The sphere's plasmon needs ε₁ near −3.5 and a small ε₂.", "From 7.63 eV to 7.90 eV, ε₁ is negative for one polarisation and positive for another. But to count as hyperbolic it has to be larger in size than ε₂ in both, and no such range is 0.05 eV wide. Within that stretch it comes nearest at 7.80 eV, where ε is 0.04 + 1.5i along a, −0.07 + 1.4i along b and −0.05 + 1.4i along c."]}, "run_times": {"this_property": ["r²SCAN single point with independent-particle optics (9 atoms, 375 k-points, 119 bands, k·p interpolation between the k-points): 94 s on 4 vCPUs (Intel Xeon)."]}}